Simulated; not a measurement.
{"material": "amorphous Ge₃₂As₁₃Se₅₅", "family": "infrared chalcogenide glasses", "design": {"base": "Se", "second": "Ge", "second_percent": 32, "third": "As", "third_percent": 13, "fourth": null, "fourth_percent": 0}, "nominal_atomic_percent": {"As": 13.0, "Ge": 32.0, "Se": 55.0}, "method": "One cell of this glass, which learned potentials quenched from the melt and DFT then relaxed. One cell's values scatter about the glass's. The melts were cooled under a load, which was chosen to bring six trial glasses near their measured densities. So fast a quench leaves more disorder than a real glass has, and the composition may really crystallise or unmix. VASP then calculated the cells in r²SCAN+rVV10 at one k-point, without spin. A cell counts as relaxed if no force is over 0.15 eV/Å. A learned potential proposes how the ions follow a strain or a field, and directions in which it slides are pinned. That can leave one cell's modulus a fifth too high. The moduli are Voigt's averages, an upper bound. Neighbours are counted within 0.4 Å of the sum of their covalent radii but not across four-membered rings, and their means are over the atoms. The mean bond length averages each kind of bond's median. The formation energy is from the elements' crystals and molecules, whose runs had their own cutoff and k-meshes, with no correction. The electrons' responses are plain r²SCAN's. The spectrum is of independent electrons on a finer mesh, with the empty bands raised by HSE06's shift. Tauc's line is fitted where α is 100,000 to 400,000 per cm. The index is at 1550 nm, from that spectrum alone. The index leaves out the defects' absorption, below the Tauc gap or under 0.25 eV in r²SCAN. A nearly gapless cell's index can be a fifth from the others'.", "check_against_measurements": {"summary": "Against measurements on chalcogenide films and glasses, this method's mean error, and its root-mean-square error in a change, were: density 3% low and 4% (32 cases, and 1 with no value); Young's modulus 14% low and 20% (32 cases); index 7% high and 11% (18 cases); dielectric constant κ 4% high and 24% (8 cases, and 2 with no value); Tauc gap 22% low and 29% (27 cases). Over amorphous materials of all sorts, they were 1% high and 2% for 50 bond lengths, and 1% high and 13% for 53 coordination numbers. Between like materials the Tauc gap did no better than predicting no change. There were too few cases to judge dielectric constant κ. No formation energy or thermal conductivity was compared.", "properties": {"density": {"bar": "met", "least_change_taken_as_resolved": "10%"}, "Young's modulus": {"bar": "missed, with an error in a change of 20%, against a bar of 13% and 44% for predicting no change", "least_change_taken_as_resolved": "22%"}, "refractive index": {"bar": "missed, with an error in a change of 11%, against a bar of 3.5% and 22% for predicting no change", "least_change_taken_as_resolved": "13%"}, "mean bond length": {"bar": "missed, with an error in a change of 2.7% among films, against a bar of 2% and 22% for predicting no change", "least_change_taken_as_resolved": "4%"}, "mean coordination number": {"bar": "missed, with an error in a change of 13% (15% among films), against a bar of 10% and 69% for predicting no change", "least_change_taken_as_resolved": "17%"}}, "failed": {"Tauc gap, between like materials": "an error in a change of 29%, against a bar of 9% and 24% for predicting no change"}}, "atoms_in_the_cell": {"As": 12, "Ge": 32, "Se": 54}, "density_g_per_cm3": 4.603, "youngs_modulus_gpa": 25.088, "mean_coordination": 2.755, "mean_bond_length_angstrom": 2.415, "formation_energy_ev_per_atom": -0.149, "bulk_modulus_gpa": 17.518, "shear_modulus_gpa": 9.945, "failures": [], "structure_from_the_learned_potential": {"cubic_cell_side_angstrom": 13.889, "positions_angstrom": {"As": [[0.388, 12.064, 8.801], [0.51, 6.186, 3.729], [5.03, 5.826, 5.023], [10.606, 1.286, 3.79], [0.575, 2.536, 2.706], [13.01, 6.839, 5.667], [12.838, 13.68, 7.589], [13.033, 4.097, 3.977], [5.44, 5.428, 2.531], [4.096, 3.438, 1.567], [4.836, 7.023, 10.963], [5.257, 11.01, 11.632]], "Ge": [[2.27, 8.595, 4.925], [4.127, 10.958, 3.092], [13.725, 3.284, 12.779], [13.361, 11.246, 3.177], [7.554, 13.12, 8.607], [0.529, 0.971, 6.168], [7.295, 2.489, 10.191], [10.602, 0.771, 1.33], [5.748, 7.567, 0.914], [10.31, 3.132, 12.084], [5.231, 12.39, 6.035], [12.66, 1.779, 9.112], [1.449, 0.652, 11.288], [2.562, 5.216, 4.783], [2.419, 10.229, 1.461], [12.851, 9.3, 5.698], [8.673, 7.397, 6.493], [10.282, 7.997, 0.814], [8.924, 6.021, 3.619], [10.096, 11.86, 13.868], [3.773, 9.058, 11.939], [8.786, 13.209, 5.412], [4.701, 12.256, 13.736], [0.816, 6.764, 7.376], [6.508, 4.385, 7.826], [0.852, 7.199, 11.508], [8.617, 10.127, 10.779], [3.113, 4.175, 12.673], [10.519, 6.947, 11.878], [13.708, 3.308, 6.181], [12.257, 9.359, 9.601], [2.679, 12.996, 8.462]], "Se": [[2.762, 0.982, 6.956], [5.554, 3.616, 5.743], [11.431, 10.047, 7.422], [10.97, 1.255, 10.76], [1.215, 5.044, 0.042], [7.248, 11.371, 5.228], [3.337, 8.242, 0.384], [10.352, 11.567, 11.499], [2.345, 12.146, 0.115], [5.196, 3.429, 9.614], [1.7, 9.506, 11.032], [7.592, 4.471, 2.305], [2.77, 5.85, 10.512], [7.036, 9.659, 12.509], [8.749, 6.71, 13.388], [13.336, 6.993, 9.31], [10.802, 12.81, 4.229], [12.082, 8.197, 13.155], [5.955, 11.278, 1.622], [8.51, 3.176, 8.28], [3.57, 13.834, 10.522], [11.406, 4.939, 10.984], [13.801, 12.765, 11.032], [0.246, 0.445, 3.838], [0.306, 9.359, 1.815], [8.613, 13.653, 0.499], [5.964, 0.409, 7.234], [11.085, 2.992, 0.468], [9.477, 5.118, 5.688], [9.798, 8.15, 9.901], [7.724, 7.934, 4.103], [11.47, 9.789, 3.892], [2.761, 8.014, 7.294], [1.812, 4.483, 7.044], [9.344, 10.114, 1.434], [2.814, 2.963, 3.681], [5.328, 5.821, 13.018], [0.839, 2.617, 10.021], [11.946, 3.579, 7.709], [12.148, 12.956, 0.549], [5.268, 0.699, 13.411], [4.032, 11.184, 7.719], [5.613, 1.593, 1.692], [7.341, 0.152, 10.75], [3.726, 12.976, 4.289], [10.989, 6.457, 2.471], [6.541, 6.707, 7.759], [9.625, 13.548, 7.615], [8.241, 1.347, 4.291], [0.914, 10.697, 5.453], [4.637, 9.249, 4.604], [1.43, 1.447, 13.472], [7.97, 3.413, 12.273], [7.489, 10.695, 8.772]]}}, "structure_relaxed_by_dft": {"cubic_cell_side_angstrom": 13.927, "positions_angstrom": {"As": [[0.381, 12.076, 8.93], [0.583, 6.124, 3.796], [5.003, 5.809, 4.893], [10.581, 1.289, 3.783], [0.869, 2.504, 2.908], [13.093, 6.844, 5.713], [12.868, 13.7, 7.732], [13.157, 4.033, 3.996], [5.33, 5.393, 2.371], [3.684, 3.706, 1.406], [4.929, 7.19, 10.923], [5.373, 11.204, 11.693]], "Ge": [[2.257, 8.601, 4.88], [4.151, 10.967, 3.091], [13.781, 3.307, 12.76], [13.403, 11.303, 3.237], [7.569, 13.133, 8.658], [0.491, 0.944, 6.239], [7.315, 2.521, 10.128], [10.592, 0.778, 1.31], [5.751, 7.544, 0.894], [10.297, 3.135, 12.085], [5.2, 12.338, 6.128], [12.694, 1.799, 9.186], [1.476, 0.667, 11.393], [2.588, 5.055, 4.9], [2.458, 10.316, 1.431], [12.909, 9.311, 5.741], [8.715, 7.4, 6.338], [10.336, 7.988, 0.803], [8.876, 5.953, 3.489], [10.184, 11.864, 13.904], [3.879, 9.25, 11.929], [8.723, 13.184, 5.393], [4.775, 12.418, 13.799], [0.857, 6.805, 7.427], [6.549, 4.412, 7.74], [1.06, 7.407, 11.486], [8.676, 10.176, 10.846], [3.335, 4.017, 12.802], [10.532, 6.925, 11.909], [13.782, 3.311, 6.259], [12.278, 9.351, 9.683], [2.681, 12.976, 8.584]], "Se": [[2.723, 0.847, 7.012], [5.687, 3.634, 5.636], [11.452, 9.957, 7.473], [10.982, 1.246, 10.785], [1.224, 5.114, 13.643], [7.193, 11.296, 5.306], [3.345, 8.354, 0.285], [10.449, 11.593, 11.526], [2.42, 12.281, 0.14], [5.232, 3.502, 9.555], [1.876, 9.731, 10.883], [7.513, 4.45, 2.146], [2.908, 6.149, 10.301], [7.148, 9.849, 12.641], [8.752, 6.733, 13.41], [13.475, 7.023, 9.407], [10.811, 12.839, 4.275], [12.153, 8.131, 13.178], [5.992, 11.377, 1.658], [8.533, 3.151, 8.198], [3.592, 13.889, 10.607], [11.401, 4.93, 10.965], [13.843, 12.832, 11.144], [0.124, 0.425, 3.906], [0.332, 9.46, 1.809], [8.64, 13.593, 0.51], [5.975, 0.347, 7.256], [10.977, 3.006, 0.467], [9.489, 5.094, 5.578], [9.809, 8.162, 9.95], [7.744, 7.919, 3.956], [11.522, 9.785, 3.938], [2.813, 8.024, 7.224], [1.798, 4.539, 7.216], [9.445, 10.118, 1.447], [2.744, 2.706, 4.404], [5.296, 5.873, 12.965], [0.828, 2.645, 10.125], [11.961, 3.556, 7.731], [12.188, 13.026, 0.548], [5.358, 0.822, 13.558], [4.026, 11.137, 7.842], [4.736, 1.581, 1.807], [7.384, 0.201, 10.782], [3.69, 12.925, 4.374], [10.994, 6.423, 2.456], [6.693, 6.73, 7.76], [9.608, 13.535, 7.582], [8.195, 1.275, 4.244], [0.906, 10.734, 5.517], [4.648, 9.215, 4.567], [1.464, 1.498, 13.571], [7.96, 3.455, 12.222], [7.528, 10.71, 8.837]]}}, "run_times": ["melt and quench on a learned NEP in LAMMPS, and an anneal on PET-MAD-S 1.6, 6 runs (96 to 102 atoms): 1,126 to 1,369 s each on 4 vCPUs (AMD EPYC).", "r²SCAN+rVV10 relaxation in VASP, 6 runs (96 to 102 atoms): 844 to 1,721 s each on 16 vCPUs (AMD EPYC, Intel Xeon).", "r²SCAN response to a field in VASP, 4 runs (96 to 102 atoms): 1,844 to 3,014 s each on 16 vCPUs (AMD EPYC, Intel Xeon).", "r²SCAN+rVV10 force constants in VASP, 4 runs (96 to 102 atoms): 471 to 736 s each on 16 vCPUs (AMD EPYC, Intel Xeon).", "r²SCAN+rVV10 elastic constants in VASP, 6 runs (96 to 102 atoms): 709 to 1,121 s each on 16 vCPUs (AMD EPYC, Intel Xeon).", "HSE06 levels in VASP, 4 runs (96 to 102 atoms): 164 to 287 s each on 16 vCPUs (AMD EPYC, Intel Xeon).", "r²SCAN optical spectrum in VASP, 4 runs (96 to 102 atoms): 317 to 739 s each on 16 vCPUs (AMD EPYC, Intel Xeon)."]}